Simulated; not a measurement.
{"material": "amorphous Hf₆₅Mg₁₈Al₁₇ oxide", "nominal_atomic_percent": {"Al": 6.22, "Hf": 23.77, "Mg": 6.58, "O": 63.44}, "how_its_cells_were_made": "The learned potential PET-MAD-S 1.6 cooled 6 melts of about 98 atoms (starting temperature 4100 to 4500 K) at 90 to 99 K/ps, with its pressure corrected to DFT's, to 45% of their starting temperature, and then to 300 K in a few ps. VASP, in r²SCAN+rVV10 without spin, then relaxed each glass's atoms and volume at 0 K. Springs kept the hot anions from pairing. So fast a quench leaves more disorder than a real glass has, and the composition may really crystallise or unmix.", "cell": "Number 4 of 6. One cell's values scatter about the glass's.", "atoms_in_the_cell": {"Al": 6, "Hf": 23, "Mg": 6, "O": 61}, "structure": {"method": "A learned potential's quench, last relaxed in r²SCAN+rVV10 by our DFT code.", "cubic_cell_side_angstrom": 10.403, "positions_angstrom": {"Al": [[5.72, 4.93, 4.15], [1.44, 2.22, 1.41], [0.18, 9.19, 8.63], [7.54, 1.28, 0.38], [9.06, 7.47, 9.94], [0.24, 5.15, 3.85]], "Hf": [[8.79, 4.16, 9.24], [2.69, 3.7, 9.24], [3.35, 0.15, 4.01], [8.46, 5.83, 5.52], [8.01, 1.07, 7.37], [2.8, 5.49, 5.9], [6.79, 0.92, 4.48], [4.44, 2.07, 7.08], [0.82, 8.38, 4.52], [10.39, 3.42, 6.34], [6.35, 8.19, 5.11], [8.6, 3.51, 2.14], [9.98, 1.05, 3.92], [1.21, 9.37, 1.5], [3.67, 6.93, 10.23], [3.08, 0.02, 9.48], [3.53, 8.6, 6.9], [5.76, 5.5, 7.34], [8.61, 8.92, 2.58], [5.61, 4.04, 10.35], [6.78, 6.33, 1.87], [3.69, 7.03, 2.89], [6.1, 9.25, 10.15]], "Mg": [[0.92, 5.43, 0.74], [2.92, 3.11, 4.06], [0.69, 6.14, 8.09], [8.21, 8.53, 7.49], [4.57, 1.77, 1.59], [1.81, 0.75, 6.74]], "O": [[4.66, 0.28, 0.23], [7.58, 4.85, 0.6], [9.87, 7.67, 8.1], [2.49, 6.4, 1.52], [7.05, 0.72, 9.15], [6.33, 2.45, 0.98], [0.27, 7.97, 2.64], [7.13, 9.7, 6.29], [6.22, 1.79, 6.3], [0.67, 1.74, 5.54], [5.01, 5.53, 1.26], [4.62, 9.26, 5.11], [2.79, 1.89, 2.57], [9.34, 4.14, 4.66], [1.68, 0.73, 0.46], [2.16, 7.06, 7.01], [1.51, 4.32, 4.72], [2.17, 5.74, 9.48], [10.04, 5.05, 2.24], [9.78, 10.39, 2.03], [7.93, 7.15, 3.98], [1.34, 10.33, 3.46], [4.09, 0.14, 7.57], [3.74, 3.37, 0.55], [9.52, 9.44, 4.53], [8.59, 1.48, 5.45], [10.28, 8.78, 10.33], [5.09, 1.22, 3.48], [2.41, 1.9, 8.31], [10.34, 6.53, 4.98], [3.26, 1.72, 5.45], [4.68, 6.93, 6.29], [4.42, 8.43, 8.86], [9.29, 2.62, 7.9], [7.01, 4.57, 3.03], [5.57, 6.71, 3.66], [6.65, 4.75, 5.61], [4.75, 2.96, 8.81], [1.17, 3.49, 0.17], [4.78, 5.65, 9.09], [7.24, 7.01, 6.66], [9.33, 5.08, 7.24], [8.32, 7.43, 1.22], [3.18, 8.95, 2.67], [9.82, 5.8, 9.83], [7.4, 10.05, 1.08], [8.8, 2.58, 0.27], [2.53, 8.67, 0.07], [1.52, 4.38, 7.3], [0.12, 2.52, 2.58], [6.93, 9.5, 3.64], [4.01, 4.72, 4.11], [7.5, 8.07, 9.25], [2.19, 9.53, 5.59], [5.4, 7.87, 1.05], [8.03, 1.78, 3.08], [6.97, 4.33, 8.56], [4.2, 4.28, 6.74], [2.44, 6.93, 4.39], [9.41, 10.18, 7.81], [1.76, 9.6, 8.08]]}}, "density": {"method": "The volume that VASP's r²SCAN+rVV10 gave after the learned potential's quench.", "known_error": "It was 4% from the measured density (root mean square) in 45 oxide glasses and dense films.", "g_per_cm3": 7.95}, "thermal_conductivity": {"method": "Calculated by the harmonic theory of Allen and Feldman, in r²SCAN+rVV10 without spin, by our plane-wave PAW DFT code. That relaxed the cell's atoms again at its volume, to 0.003 eV/Å, and found its force constants by perturbation theory, at 500 eV and Γ. They were interpolated to 4×4×4 wavevectors, with the long-ranged forces of the Born charges. A mode's diffusivity sums its couplings to the others by the heat flux, and we gave that sum's delta function a Gaussian's standard deviation of 1.3 meV, which is four spacings of the lower half of the modes. The modes have Bose–Einstein statistics, and the structure is frozen at every temperature. Anharmonicity, the long free paths of sound waves, any electrons' heat and a film's interfaces are left out.", "known_error": "It usually reads low, and it failed its check on films. For about 55 bulk oxide glasses at room temperature, it gave a median 0.8 of the measured value, and 0.65 to 1.1 for eight in ten. About a quarter of those were measured as diffusivities, which we multiplied by our own heat capacities. For 19 oxide and nitride films the median was 0.8 too, but that range was 0.5 to 1.6, and it predicted the changes between one laboratory's films no better than assuming none. In–Zn and In–Ga–Zn oxides read 0.45 to 0.75, and no oxide of Hf or Zr could be checked. Other temperatures are nearly unchecked, and the cold values can be much lower still, as Si₃N₄'s was at 100 K.", "at_300_k_w_per_m_k": 0.862, "along_x_y_and_z_at_300_k_w_per_m_k": [0.882, 0.807, 0.898], "by_temperature_w_per_m_k": {"100 K": 0.391, "150 K": 0.56, "200 K": 0.693, "250 K": 0.791, "300 K": 0.862, "400 K": 0.952, "500 K": 1.0, "600 K": 1.03}}, "dielectric_response": {"method": "Perturbation theory in r²SCAN+rVV10 by our DFT code, on a shifted 2×2×2 mesh, with the ions' part from the harmonic modes at Γ. One soft mode can dominate that part in a cell.", "known_error": "These weren't themselves checked against measurements. In 356 oxide cells both constants were a median 2% above those of a method in VASP, whose static constant erred by about 25% against measured oxides. That one was 1.6 to 1.8 times too high for five of nine films with much La or Zr, and only 0.4 to 0.6 of the four highest measured constants, those of Nb₂O₅, SrTa₂O₆, LaLuO₃ and a bismuth borate.", "electronic_dielectric_constant": 4.0, "static_dielectric_constant": 20.1, "mean_born_charges_e": {"Al": 2.93, "Hf": 4.87, "Mg": 2.14, "O": -2.34}}, "run_times": ["r²SCAN+rVV10 relaxation, perturbation theory with a field and Allen–Feldman sums in our DFT code (96 atoms): 628 s on 16 vCPUs (AMD EPYC)."]}